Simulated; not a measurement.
{"formula": "NbWCo", "space_group": "Fddd", "property": "Bader charges", "method": {"name": "r²SCAN, with Bader's analysis of the density", "program": "our DFT code", "known_error": "In our tests on over 100 crystals, our DFT code's and VASP's mean charges of an element differed by 0.01 e in the median, and by about 0.3 e at most, in perchlorates, where our DFT code's match a calculation with all the electrons."}, "notes": ["A Bader charge is not an oxidation state: in a salt it's usually smaller, and in an alloy it also counts how the atoms share the space.", "Our own script averages the atoms' charges, and gives any maximum of the density on a bond between two like atoms of a non-metal or metalloid to those atoms.", "Electrons between the atoms, as in an electride, count as an atom's unless the density has a maximum there.", "The values leave out spin–orbit coupling.", "The remaining notes are on the crystal's structure and ground state.", "r²SCAN puts the magnetic metals Cr, Fe and Co too low in energy beside many of their compounds, so one that has been made can seem unstable, most of all where that element is among its competing phases."], "values": {"mean_charges_e": {"Nb": 0.9, "W": 0.08, "Co": -0.98}, "mean_basin_volumes_Å3": {"Nb": 14.1, "W": 17.1, "Co": 12.7}}, "structure": {"origin_choice": 2, "cell": {"a": 4.888, "b": 8.403, "c": 17.102}, "sites": [["Nb", "16g", 0.125, 0.125, 0.045], ["W", "16f", 0.125, 0.4536, 0.125], ["Co", "16g", 0.125, 0.125, 0.5017]], "relaxed_in": "r²SCAN", "starting_structure": "a calculated one from the Alexandria database"}, "ground_state": {"method": "r²SCAN", "program": "our DFT code", "energy_above_hull_meV_per_atom": 107, "magnetic_order": "none"}, "run_times": {"this_property": ["Our DFT code, r²SCAN single point with Bader charges (12 atoms, 480 k-points): 95 s on 4 vCPUs (Intel Xeon)."]}}